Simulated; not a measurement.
{"fragment": "cyclo[CCCHCHCH]", "formula": "C5H3", "covered_by": "Cl*, 6 in the cell, or 5.6 a nm²", "face": "RuAl(100)", "about": "Part of a network of reactions for the thermal atomic layer deposition of RuAl on itself. The slab was cut from the crystal at rev-vdW-DF2's lattice (a = 2.993 Å), and is 8.8 Å thick, with its lowest 57% of atoms held and Al outermost. In rev-vdW-DF2 it had the lowest surface energy of 8 endings of 5 low-index faces that aren't polar, each in its smallest cell, at chemical potentials midway between those of the film's equilibria with its two neighbouring solids. In rev-vdW-DF2's tests of this slab with Cl, CO and an adatom, a finer k-mesh than the energies' moved an energy of adsorption by up to 0.02 eV (0.9%), a wider cell (where the site was the same) by 0.02 eV (0.9%), and more held layers by 0.02 eV (1.2%), where the percentages are of those energies' mean size.", "method": "Plane-wave PAW DFT in our DFT code. rev-vdW-DF2 made the structures and vibrations, from starts that learned potentials proposed, and r²SCAN+rVV10, optB88-vdW and RPBE are single points on those structures. optB88-vdW is close kin to rev-vdW-DF2, so their agreement shows little. RPBE has no dispersion, so it binds large fragments too weakly, to the slab and to each other. A star marks what is adsorbed. Energies are electronic, with no zero-point energy unless they say so. PET-MAD ran with D3 dispersion. The slab is Al48Ru36, with its lowest 48 atoms held, in a cell of 1.07 nm² by 25 Å, with a dipole correction. Its k-mesh is 2×2 shifted for structures and 3×3 for energies, which are extrapolated from a Gaussian smearing of 0.2 eV. Each energy had a search for lower electronic states. rev-vdW-DF2's also tested for a magnet, and the other methods have spin only where it found one. In a bond or a structure the slab's atoms are marked (s) and the layer's (l), and z is from the slab's highest atom under the layer alone. Atoms count as bonded within 1.22 times the sum of their covalent radii plus 0.1 Å, and hollows of different stacking aren't told apart. Wavenumbers are with the slab held still, so by the reduced mass the stretch of a bond to one of its atoms is too low, by up to about half where that atom is much the lighter. The layer is held still too, so the stretch of a heavy atom's bond to one of its light atoms can be several times too low. The layer's copies are spectators, and whatever the equation names is added to them. Every structure has that same count, which stay whole on the slab but are arranged anew, and its energy is taken against the layer alone, as its own search arranged it, which needn't be the lowest way. What is added can squeeze the spectators into the rest of a small cell, which can cost more than on a wide face at this coverage. Only a metal atom that is added, bare or in a complex, may bond to spectators, and not if one of its ligands is their like. Any other bond to one counts as another species, and so as another step. Whether such a layer would form, or last at a process's temperature, isn't tested here.", "the_layer_alone_in_rev-vdW-DF2": {"copies_by_their_bonds": {"Cl to 1 Al": 3, "Cl to 2 Al": 3}}, "known_errors": ["Against 9 binding energies of H, O and small molecules on Ru, Rh and Ir, derived from measurements, the mean absolute error was 0.33 eV (29% of the mean size) in rev-vdW-DF2, 0.49 (43%) in r²SCAN+rVV10, 0.33 (29%) in optB88-vdW and 0.29 (25%) in RPBE. In rev-vdW-DF2, all of them were too strong. RPBE's error is mostly that of NH₃ and two alkanes, which it binds too weakly or not at all. In rev-vdW-DF2, 7 differences between them of over 0.2 eV (0.61 on average) were 25% off, and 100% had the right sign. So rev-vdW-DF2 missed our pass mark (0.2 eV and 25%, with differences under 50% off and 85% right in sign). Trends between faces are barely tested. No measured case had a halogen, a precursor or a large ligand, or was on Mo or a compound.", "That check is of clean faces. Among spectators only two values were checked, water's binding among O on Ru and CO's barrier to burning among O on Rh (with 0.44 of a layer, against the measured 0.5), and the mean absolute error was 0.18 eV (20% of the mean size) in rev-vdW-DF2, 0.33 (37%) in r²SCAN+rVV10, 0.18 (21%) in optB88-vdW and 0.27 (30%) in RPBE. These are too few for a pass.", "A lower arrangement may exist. A fragment that is no step's reactant has seldom had such a start.", "Of 161 random states and tops on covered faces, a search twice as long from another seed found one lower by over 0.1 eV for 29 (18%), by 1.12 eV at most, and only a higher one for 25. It found one for 1 of the 2 that had none.", "In 14 random cases with no spin in the narrower cells, VASP's r²SCAN+rVV10 gave the saddles' heights over their two ends within 0.008 eV of this program's on average (1.0% of their mean size), and 0.04 eV at worst."], "search": "The learned potential PET-MAD relaxed 56 starts, and then 32 changes to the lowest. Some were set aside, as it bonded to a spectator (2 starts). Another learned potential relaxed the lowest again. DFT relaxed 5 of the proposed structures.", "reaction": "5 CH4(g) → cyclo[CCCHCHCH]* + 8.5 H2(g)", "its_energy_eV": {"covered": {"rev-vdW-DF2": 5.98, "r²SCAN+rVV10": 6.76, "optB88-vdW": 5.87, "RPBE": 7.82, "range": "1.95 eV, 30% of their mean size (0.89 eV without RPBE)", "signs": "agree"}, "clean": {"rev-vdW-DF2": 5.5, "r²SCAN+rVV10": 6.35, "optB88-vdW": 5.41, "RPBE": 6.84}}, "rise_from_the_clean_face_eV": {"rev-vdW-DF2": 0.47, "r²SCAN+rVV10": 0.4, "optB88-vdW": 0.46, "RPBE": 0.98, "range": "0.58 eV, 100% of their mean size (0.07 eV without RPBE)", "signs": "agree"}, "in_rev-vdW-DF2": {"bonded": "C to 2 Al (×2); C to 1 Al (×2)", "bonded_on_the_clean_face": "C to 2 Al (×2); C to 1 Al (×2)", "bonds_to_the_slab_Å": {"C1–Al(s)": [1.97, 2.37], "C2–Al(s)": [1.97, 2.4], "C3–Al(s)": [2.19], "C7–Al(s)": [2.21]}, "own_bonds_Å": {"C1–C2": 1.45, "C2–C3": 1.46, "C3–H4": 1.09, "C3–C5": 1.41, "C5–H6": 1.09, "C1–C7": 1.46, "C5–C7": 1.41, "C7–H8": 1.09}, "bader_charge_e": -2.06, "bader_charges_e": {"C1": -0.78, "C2": -0.75, "C3": -0.39, "H4": 0.1, "C5": -0.03, "H6": 0.09, "C7": -0.38, "H8": 0.08}, "work_function_eV": {"the_layer_alone": 5.76, "with_it": 5.64}, "wavenumbers_cm-1": "177 197 221 261 270 321 589 603 774 784 833 860 897 1028 1042 1066 1110 1173 1268 1364 1378 3053 3088 3138", "to_the_nearest_spectators_Å": ["H8–Cl(l) 2.57", "H4–Cl(l) 2.64", "H6–Cl(l) 2.75"], "structure_Å": "C1 0.00 0.00 1.17; C2 1.20 -0.82 1.14; C3 2.22 -0.12 1.90; H4 3.16 -0.57 2.27; C5 1.66 1.06 2.42; H6 2.16 1.76 3.09; C7 0.33 1.19 1.95; H8 -0.40 1.90 2.36; Al(s) 0.41 1.94 -0.12; Al(s) -1.36 -0.59 -0.12; Al(s) 1.22 -2.35 -0.09; Al(s) 2.91 0.25 -0.15; Cl(l) -2.86 2.30 1.75; Cl(l) 5.75 -1.01 2.07; Cl(l) 4.57 2.63 2.10"}, "run_times": ["a search for a fragment's layers with the learned potential PET-MAD (104 atoms): 2,814 s on 16 vCPUs (AMD EPYC).", "anneals by molecular dynamics, and relaxations with a learned potential, and not DFT (90 atoms): 114 s on one shared H100.", "relaxations with a learned potential, and not DFT, 2 runs (90 to 98 atoms): 2 s each on one shared H100.", "rev-vdW-DF2 relaxation of a slab in our DFT code, 10 runs (90 to 98 atoms): 51 to 154 s each on 16 vCPUs (AMD EPYC, Intel Xeon).", "rev-vdW-DF2 single point on a slab in our DFT code, with a search for lower electronic states, 3 runs (90 to 98 atoms): 25 to 278 s each on 16 vCPUs (AMD EPYC).", "a search for a fragment's poses with the learned potential PET-MAD (92 atoms): 515 s on 16 vCPUs (AMD EPYC).", "a search for a fragment's poses among spectators with the learned potential PET-MAD (98 atoms): 347 s on 16 vCPUs (Intel Xeon).", "r²SCAN+rVV10 single point on a slab in our DFT code, with a search for lower electronic states, 2 runs (90 to 98 atoms): 163 to 384 s each on 16 vCPUs (AMD EPYC, Intel Xeon).", "optB88-vdW single point on a slab in our DFT code, with a search for lower electronic states, 2 runs (90 to 98 atoms): 41 to 56 s each on 16 vCPUs (AMD EPYC).", "RPBE single point on a slab in our DFT code, with a search for lower electronic states, 2 runs (90 to 98 atoms): 32 to 41 s each on 16 vCPUs (AMD EPYC).", "rev-vdW-DF2 force constants of an adsorbate by finite differences in our DFT code, 2 runs (98 atoms): 292 to 557 s each on 16 vCPUs (AMD EPYC, Intel Xeon)."]}